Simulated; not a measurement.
{"material": "amorphous Al₅₆Si₄₄ oxynitride with 29% N", "nominal_atomic_percent": {"Al": 22.38, "N": 17.41, "O": 42.62, "Si": 17.58}, "how_its_cells_were_made": "The learned potential PET-MAD-S 1.6 cooled 6 melts of about 100 atoms (starting temperature 3600 to 4000 K) at 79 to 89 K/ps, with its pressure corrected to DFT's, to 45% of their starting temperature, and then to 300 K in a few ps. VASP, in r²SCAN+rVV10 without spin, then relaxed each glass's atoms and volume at 0 K. Springs kept the hot anions from pairing. So fast a quench leaves more disorder than a real glass has, and the composition may really crystallise or unmix.", "cells": 6, "density": {"method": "The volume that VASP's r²SCAN+rVV10 gave after the learned potential's quench.", "known_error": "It was 4% from the measured density (root mean square) in 45 oxide glasses and dense films.", "g_per_cm3": 2.95}, "thermal_conductivity": {"method": "Calculated by the harmonic theory of Allen and Feldman, in r²SCAN+rVV10 without spin, by our plane-wave PAW DFT code. That relaxed each cell's atoms again at its volume, to 0.003 eV/Å, and found its force constants by perturbation theory, at 500 eV and Γ. They were interpolated to 4×4×4 wavevectors, with the long-ranged forces of the Born charges. A mode's diffusivity sums its couplings to the others by the heat flux, and we gave that sum's delta function a Gaussian's standard deviation of 1.6 to 1.7 meV, which is four spacings of the lower half of the modes. The modes have Bose–Einstein statistics, and the structure is frozen at every temperature. Anharmonicity, the long free paths of sound waves, any electrons' heat and a film's interfaces are left out.", "known_error": "It usually reads low, and it failed its check on films. For about 55 bulk oxide glasses at room temperature, it gave a median 0.8 of the measured value, and 0.65 to 1.1 for eight in ten. About a quarter of those were measured as diffusivities, which we multiplied by our own heat capacities. For 19 oxide and nitride films the median was 0.8 too, but that range was 0.5 to 1.6, and it predicted the changes between one laboratory's films no better than assuming none. In–Zn and In–Ga–Zn oxides read 0.45 to 0.75, and no oxide of Hf or Zr could be checked. Other temperatures are nearly unchecked, and the cold values can be much lower still, as Si₃N₄'s was at 100 K.", "numerical_tests": "In tests on three to fourteen oxide cells each, other k-points, a higher cutoff or HSE06 moved the value at 300 K by under 2%. Twice the atoms moved Al₂O₃'s by 2%, and SiO₂'s by −1 ± 8%. VASP's force constants, with our own sum, agreed within 3% in two cells.", "cautions": ["Some of these results are doubtful; see the notes after them."], "at_300_k_w_per_m_k": 1.27, "its_standard_error_over_the_cells": 0.02, "by_cell_at_300_k_w_per_m_k": {"1": 1.2, "2": 1.25, "3": 1.36, "4": 1.31, "5": 1.21, "6": 1.28}, "thermal_diffusivity_at_300_k_mm2_per_s": 0.573, "by_temperature_w_per_m_k": {"100 K": 0.503, "150 K": 0.783, "200 K": 0.995, "250 K": 1.15, "300 K": 1.27, "400 K": 1.42, "500 K": 1.51, "600 K": 1.57}, "notes_on_the_results": {"cautions": ["In cell 6, halving or doubling the Gaussian changes the value at 100 K by 10%."]}}, "minimum_thermal_conductivity": {"method": "Cahill and Pohl's formula, for comparison, with the speeds of sound from Voigt's averages of VASP's r²SCAN+rVV10 elastic constants. For those a learned potential proposed how the ions follow a strain.", "known_error": "For about 75 oxides and nitrides, the value at 300 K was a median 1.0 times the measured one, and 0.7 to 1.6 for eight in ten. Such cells' Young's moduli average about a fifth under the measured ones, so the speeds are probably a tenth low.", "longitudinal_and_transverse_speeds_km_per_s": [8.14, 4.61], "at_300_k_w_per_m_k": 1.4, "at_high_temperature_w_per_m_k": 1.9}, "thermodynamics": {"method": "Our harmonic sums over the same r²SCAN+rVV10 modes of our DFT code, at constant volume.", "known_error": "They weren't checked against measurements. They leave out anharmonicity, expansion, the glass transition and the configurational entropy.", "heat_capacity_j_per_g_k": {"100 K": 0.215, "150 K": 0.379, "200 K": 0.525, "250 K": 0.648, "300 K": 0.749, "400 K": 0.896, "500 K": 0.99, "600 K": 1.05}, "vibrational_entropy_at_300_k_j_per_k_and_mole_of_atoms": 12.4, "zero_point_energy_mev_per_atom": 99.3}, "vibrations": {"method": "Our sums over the same harmonic r²SCAN+rVV10 modes and Allen–Feldman diffusivities of our DFT code, with the cells pooled. A participation ratio is 1 where all atoms share a mode's energy equally.", "known_error": "They weren't checked against measurements. In four cells of various glasses, VASP's wavenumbers agreed within about 5 cm⁻¹ (root mean square). So small a cell describes the lowest band poorly, and overstates a localised mode's participation ratio.", "columns": ["per cent of the modes", "their mean diffusivity in mm²/s", "per cent of the conductivity at 300 K", "their mean participation ratio at Γ", "per cent of the infrared intensity at Γ, by the Born charges of every cell"], "by_wavenumber_per_cm": {"0 to 100": [2.2, 1.419, 8.7, 0.36, 0.2], "100 to 200": [10.1, 0.81, 22.4, 0.48, 1.2], "200 to 300": [13.8, 0.674, 23.7, 0.47, 2.8], "300 to 400": [13.9, 0.584, 18.6, 0.48, 6.1], "400 to 500": [11.2, 0.473, 10.6, 0.46, 8.3], "500 to 600": [10.3, 0.404, 6.9, 0.4, 10.4], "600 to 700": [9.4, 0.333, 4.3, 0.37, 12.6], "700 to 800": [8.2, 0.242, 2.2, 0.27, 14.1], "800 to 900": [6.7, 0.219, 1.2, 0.18, 15.8], "900 to 1000": [5.7, 0.188, 0.7, 0.13, 11.2], "1000 to 1100": [5.2, 0.2, 0.5, 0.12, 10.7], "1100 to 1200": [2.8, 0.213, 0.2, 0.07, 5.5], "1200 to 1300": [0.5, 0.085, 0.0, 0.02, 1.1]}}, "dielectric_response": {"method": "Perturbation theory in r²SCAN+rVV10 by our DFT code, on a shifted 2×2×2 mesh, with the ions' part from the harmonic modes at Γ. One soft mode can dominate that part in a cell, so these are medians over every cell.", "known_error": "These weren't themselves checked against measurements. In 356 oxide cells both constants were a median 2% above those of a method in VASP, whose static constant erred by about 25% against measured oxides. That one was 1.6 to 1.8 times too high for five of nine films with much La or Zr, and only 0.4 to 0.6 of the four highest measured constants, those of Nb₂O₅, SrTa₂O₆, LaLuO₃ and a bismuth borate.", "electronic_dielectric_constant": 3.07, "static_dielectric_constant": 7.63, "mean_born_charges_e": {"Al": 2.77, "N": -2.17, "O": -1.87, "Si": 3.16}}, "run_times": ["r²SCAN+rVV10 relaxation, perturbation theory with a field and Allen–Feldman sums in our DFT code, 6 runs (98 to 100 atoms): 312 to 453 s each on 16 vCPUs (AMD EPYC)."]}